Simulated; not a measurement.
{"formula": "C11H15N5S", "space_group": "P-1", "property": "Bader charges", "method": {"name": "r²SCAN+rVV10, with Bader's analysis of the density", "program": "our DFT code", "known_error": "In our tests on over 100 crystals, our DFT code's and VASP's mean charges of an element differed by 0.01 e in the median, and by about 0.3 e at most, in perchlorates, where our DFT code's match a calculation with all the electrons."}, "notes": ["Sites are numbered by element in the order of the structure's list, and are given only where an element's atoms differ by 0.05 e or more.", "A Bader charge is not an oxidation state: in a salt it's usually smaller, and in an alloy it also counts how the atoms share the space.", "Our own script averages the atoms' charges, and gives any maximum of the density on a bond between two like atoms of a non-metal or metalloid to those atoms.", "The remaining notes are on the crystal's structure and ground state.", "In a crystal of molecules, the gap in r²SCAN+rVV10 was typically 35 to 45% narrower than by G₀W₀ in our tests."], "structure": {"cell": {"a": 7.46, "b": 9.557, "c": 9.649, "alpha": 115.25, "beta": 104.8, "gamma": 96.27}, "sites": [["C", "2i", 0.0036, 0.0922, 0.3772], ["C", "2i", 0.0185, 0.0399, 0.7914], ["C", "2i", 0.0903, 0.5016, 0.8336], ["C", "2i", 0.1234, 0.7444, 0.2243], ["C", "2i", 0.2482, 0.3857, 0.4639], ["C", "2i", 0.3491, 0.3265, 0.3431], ["C", "2i", 0.4341, 0.3405, 0.1357], ["C", "2i", 0.4436, 0.2065, 0.3348], ["C", "2i", 0.4446, 0.7792, 0.25], ["C", "2i", 0.4678, 0.8488, 0.7812], ["C", "2i", 0.4713, 0.7802, 0.8827], ["H", "2i", 0.075, 0.6221, 0.8635], ["H", "2i", 0.1143, 0.9395, 0.5852], ["H", "2i", 0.1008, 0.9865, 0.1706], ["H", "2i", 0.1529, 0.244, 0.7891], ["H", "2i", 0.1506, 0.0496, 0.8803], ["H", "2i", 0.1372, 0.1076, 0.468], ["H", "2i", 0.1473, 0.4609, 0.7333], ["H", "2i", 0.1917, 0.5042, 0.9393], ["H", "2i", 0.2111, 0.5512, 0.2356], ["H", "2i", 0.2481, 0.5107, 0.5004], ["H", "2i", 0.3157, 0.3732, 0.571], ["H", "2i", 0.3963, 0.9438, 0.7913], ["H", "2i", 0.4003, 0.8171, 0.9727], ["H", "2i", 0.4312, 0.3987, 0.0603], ["H", "2i", 0.4447, 0.1565, 0.4168], ["N", "2i", 0.0289, 0.1939, 0.7947], ["N", "2i", 0.0966, 0.5979, 0.2102], ["N", "2i", 0.2938, 0.8333, 0.2528], ["N", "2i", 0.3446, 0.3924, 0.2447], ["N", "2i", 0.4078, 0.2532, 0.7503], ["S", "2i", 0.0049, 0.7161, 0.616]], "relaxed_in": "r²SCAN+rVV10", "starting_structure": "a measured one from the Crystallography Open Database"}, "values": {"mean_charges_e": {"C": 0.45, "H": 0.12, "N": -1.36, "S": -0.02}, "charges_of_unlike_sites_e": {"C1": -0.1, "C2": 0.39, "C3": 0.34, "C4": 1.77, "C5": -0.1, "C6": 0.56, "C7": 0.55, "C8": -0.03, "C9": 1.7, "C10": -0.04, "C11": -0.04, "H1": 0.06, "H2": 0.04, "H3": 0.07, "H4": 0.49, "H5": 0.03, "H6": 0.07, "H7": 0.05, "H8": 0.03, "H9": 0.5, "H10": 0.08, "H11": 0.09, "H12": 0.06, "H13": 0.07, "H14": 0.08, "H15": 0.08, "N1": -1.3, "N2": -1.32, "N3": -1.44, "N4": -1.32, "N5": -1.41}, "mean_basin_volumes_Å3": {"C": 8.7, "H": 5.6, "N": 16.1, "S": 25.0}}, "ground_state": {"method": "r²SCAN+rVV10", "program": "our DFT code", "energy_above_hull_meV_per_atom": 181, "magnetic_order": "none"}, "notes_on_the_results": {"notes": ["The remaining notes are on the crystal's structure and ground state.", "Its volume ends 7% smaller than in the measured structure from which it began. The calculation leaves out thermal and zero-point expansion."]}, "run_times": {"this_property": ["Our DFT code, r²SCAN+rVV10 single point with Bader charges (64 atoms, 80 k-points): 29 s on 16 vCPUs (AMD EPYC)."]}}